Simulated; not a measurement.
{"formula": "C26H39Cl2DyN2O4", "space_group": "C2", "property": "electric field gradients and quadrupole couplings", "method": {"name": "r²SCAN+rVV10", "program": "our DFT code", "known_error": "In our tests on 74 crystals, 83 quadrupole couplings of various elements lay typically 10% from the measured ones, and within 25% four times in five, though small ones can be far off."}, "notes": ["The gradients are for atoms at rest. Vzz is the tensor's principal value of largest size. A coupling is the size of eQVzz/h, for the isotope's tabulated quadrupole moment Q (Stone, IAEA, INDC(NDS)-0833, 2021). A site's number counts its element's sites in the structure's order.", "Our tests had no ²H, and no ¹⁴N in a molecule. Where water or a CH₃, NH₃ or NH₄ group turns, a measured coupling is an average, and can be far smaller.", "Any hyperfine field from the 4f moments of Dy is left out.", "The remaining notes are on the crystal's structure and ground state.", "Dy is calculated as trivalent, with its 4f electrons held in the core, so their moment and levels are left out. Its PAW file is pslibrary's, regenerated with an added f projector that was set by agreement with VASP.", "The gap in r²SCAN+rVV10 is usually too narrow, but the 4f levels that are left out, above all Pr's and Tb's, can really lie inside a wide gap, and make the real one narrower still."], "caution": "Some of these results are doubtful; see the notes after them.", "values": {"sites": {"N": {"Vzz_1e21_V_per_m2": 4.78, "asymmetry": 0.89, "isotope": "14N", "quadrupole_coupling_size_MHz": 2.36, "highest_NQR_line_MHz": 2.3}, "H1": {"Vzz_1e21_V_per_m2": 2.93, "asymmetry": 0.07, "isotope": "2H", "quadrupole_coupling_size_MHz": 0.203, "highest_NQR_line_MHz": 0.155}, "H2": {"Vzz_1e21_V_per_m2": 2.76, "asymmetry": 0.08, "isotope": "2H", "quadrupole_coupling_size_MHz": 0.191, "highest_NQR_line_MHz": 0.147}, "H3": {"Vzz_1e21_V_per_m2": 2.79, "asymmetry": 0.02, "isotope": "2H", "quadrupole_coupling_size_MHz": 0.193, "highest_NQR_line_MHz": 0.145}, "H4": {"Vzz_1e21_V_per_m2": 2.64, "asymmetry": 0.08, "isotope": "2H", "quadrupole_coupling_size_MHz": 0.182, "highest_NQR_line_MHz": 0.14}, "H5": {"Vzz_1e21_V_per_m2": 2.84, "asymmetry": 0.02, "isotope": "2H", "quadrupole_coupling_size_MHz": 0.196, "highest_NQR_line_MHz": 0.148}, "H6": {"Vzz_1e21_V_per_m2": 2.78, "asymmetry": 0.02, "isotope": "2H", "quadrupole_coupling_size_MHz": 0.192, "highest_NQR_line_MHz": 0.145}, "H7": {"Vzz_1e21_V_per_m2": 2.81, "asymmetry": 0.04, "isotope": "2H", "quadrupole_coupling_size_MHz": 0.194, "highest_NQR_line_MHz": 0.148}, "H8": {"Vzz_1e21_V_per_m2": 2.65, "asymmetry": 0.07, "isotope": "2H", "quadrupole_coupling_size_MHz": 0.183, "highest_NQR_line_MHz": 0.141}, "H9": {"Vzz_1e21_V_per_m2": 2.7, "asymmetry": 0.06, "isotope": "2H", "quadrupole_coupling_size_MHz": 0.186, "highest_NQR_line_MHz": 0.143}, "H10": {"Vzz_1e21_V_per_m2": 2.81, "asymmetry": 0.03, "isotope": "2H", "quadrupole_coupling_size_MHz": 0.194, "highest_NQR_line_MHz": 0.147}, "H11": {"Vzz_1e21_V_per_m2": 2.74, "asymmetry": 0.02, "isotope": "2H", "quadrupole_coupling_size_MHz": 0.189, "highest_NQR_line_MHz": 0.143}, "H12": {"Vzz_1e21_V_per_m2": 2.78, "asymmetry": 0.04, "isotope": "2H", "quadrupole_coupling_size_MHz": 0.192, "highest_NQR_line_MHz": 0.146}, "H13": {"Vzz_1e21_V_per_m2": 2.78, "asymmetry": 0.01, "isotope": "2H", "quadrupole_coupling_size_MHz": 0.192, "highest_NQR_line_MHz": 0.145}, "H14": {"Vzz_1e21_V_per_m2": 2.78, "asymmetry": 0.02, "isotope": "2H", "quadrupole_coupling_size_MHz": 0.192, "highest_NQR_line_MHz": 0.145}, "H15": {"Vzz_1e21_V_per_m2": 2.8, "asymmetry": 0.03, "isotope": "2H", "quadrupole_coupling_size_MHz": 0.194, "highest_NQR_line_MHz": 0.147}, "H16": {"Vzz_1e21_V_per_m2": 2.68, "asymmetry": 0.06, "isotope": "2H", "quadrupole_coupling_size_MHz": 0.185, "highest_NQR_line_MHz": 0.142}, "H17": {"Vzz_1e21_V_per_m2": 2.68, "asymmetry": 0.02, "isotope": "2H", "quadrupole_coupling_size_MHz": 0.185, "highest_NQR_line_MHz": 0.14}, "H18": {"Vzz_1e21_V_per_m2": 2.68, "asymmetry": 0.0, "isotope": "2H", "quadrupole_coupling_size_MHz": 0.185, "highest_NQR_line_MHz": 0.139}, "H19": {"Vzz_1e21_V_per_m2": 2.76, "asymmetry": 0.02, "isotope": "2H", "quadrupole_coupling_size_MHz": 0.191, "highest_NQR_line_MHz": 0.144}, "H20": {"Vzz_1e21_V_per_m2": 2.8, "asymmetry": 0.06, "isotope": "2H", "quadrupole_coupling_size_MHz": 0.193, "highest_NQR_line_MHz": 0.148}, "Dy": {"Vzz_1e21_V_per_m2": null}, "C1": {"Vzz_1e21_V_per_m2": 2.77, "asymmetry": 0.03}, "C2": {"Vzz_1e21_V_per_m2": 6.24, "asymmetry": 0.77}, "C3": {"Vzz_1e21_V_per_m2": 4.34, "asymmetry": 0.13}, "C4": {"Vzz_1e21_V_per_m2": -2.21, "asymmetry": 0.89}, "C5": {"Vzz_1e21_V_per_m2": 3.51, "asymmetry": 0.06}, "C6": {"Vzz_1e21_V_per_m2": -3.85, "asymmetry": 0.48}, "C7": {"Vzz_1e21_V_per_m2": 0.84, "asymmetry": 0.69}, "C8": {"Vzz_1e21_V_per_m2": 0.43, "asymmetry": 0.72}, "C9": {"Vzz_1e21_V_per_m2": 0.48, "asymmetry": 0.51}, "C10": {"Vzz_1e21_V_per_m2": 4.72, "asymmetry": 0.2}, "C11": {"Vzz_1e21_V_per_m2": 2.3, "asymmetry": 0.23}, "C12": {"Vzz_1e21_V_per_m2": 4.96, "asymmetry": 0.11}, "C13": {"Vzz_1e21_V_per_m2": 1.21, "asymmetry": 0.86}, "C14": {"Vzz_1e21_V_per_m2": -0.71, "asymmetry": 0.66}, "O1": {"Vzz_1e21_V_per_m2": -18.9, "asymmetry": 0.76, "isotope": "17O", "quadrupole_coupling_size_MHz": 11.7, "highest_NQR_line_MHz": 3.22}, "O2": {"Vzz_1e21_V_per_m2": 15.3, "asymmetry": 0.67, "isotope": "17O", "quadrupole_coupling_size_MHz": 9.5, "highest_NQR_line_MHz": 2.66}, "Cl": {"Vzz_1e21_V_per_m2": 1.9, "asymmetry": 0.14, "Vzz_axis": "at 14° to its shortest bond (to Dy)", "isotope": "35Cl", "quadrupole_coupling_size_MHz": 3.75, "highest_NQR_line_MHz": 1.88}}}, "structure": {"cell": {"a": 10.974, "b": 14.4, "c": 8.363, "beta": 94.62}, "sites": [["N", "4c", 0.1002, -0.0028, 0.7703], ["H", "2a", 0, 0.6282, 0], ["H", "4c", 0.017, 0.1866, 0.3652], ["H", "4c", 0.033, 0.5199, 0.1816], ["H", "4c", 0.0685, 0.2818, 0.2557], ["H", "4c", 0.0586, 0.6516, 0.3797], ["H", "4c", 0.0688, 0.3758, 0.6198], ["H", "4c", 0.0957, 0.713, 0.7857], ["H", "4c", 0.0943, 0.325, 0.9888], ["H", "4c", 0.1036, 0.9491, 0.4285], ["H", "4c", 0.1134, 0.4358, 0.3002], ["H", "4c", 0.1189, 0.0894, 0.577], ["H", "4c", 0.1204, 0.5701, 0.5214], ["H", "4c", 0.1467, 0.2803, 0.5441], ["H", "4c", 0.163, 0.466, 0.11], ["H", "4c", 0.2017, 0.6721, 0.4868], ["H", "4c", 0.2122, 0.2397, 1.0203], ["H", "4c", 0.2375, 0.3882, 0.8153], ["H", "4c", 0.2231, 0.6201, 0.2019], ["H", "4c", 0.2094, 0.777, 0.2345], ["H", "4c", 0.2379, 0.4366, 0.518], ["Dy", "2a", 0, 0.0662, 0], ["C", "2a", 0, 0.7033, 0], ["C", "2a", 0, 0.899, 0], ["C", "4c", 0.0129, 0.2436, 0.7142], ["C", "4c", 0.0509, 0.8482, 0.8799], ["C", "4c", 0.0527, 0.7511, 0.878], ["C", "4c", 0.1006, 0.9073, 0.7597], ["C", "4c", 0.1093, 0.3084, 0.651], ["C", "4c", 0.1245, 0.4933, 0.217], ["C", "4c", 0.1432, 0.6187, 0.4279], ["C", "4c", 0.15, 0.2737, 0.9307], ["C", "4c", 0.1689, 0.0326, 0.6393], ["C", "4c", 0.1738, 0.9481, 0.5285], ["C", "4c", 0.2096, 0.3165, 0.7908], ["C", "4c", 0.2053, 0.5696, 0.2953], ["O", "4c", 0.0701, 0.2028, 0.8584], ["O", "4c", 0.1485, 0.87, 0.6322], ["Cl", "4c", 0.2061, 0.0769, 0.1782]], "relaxed_in": "r²SCAN+rVV10", "starting_structure": "a measured one from the Crystallography Open Database"}, "ground_state": {"method": "r²SCAN+rVV10", "program": "our DFT code", "energy_above_hull_meV_per_atom": 180, "magnetic_order_without_4f_moments": "none"}, "notes_on_the_results": {"notes": ["In 10²¹ V/m², Vzz comes out as −12.7 (asymmetry 0.15) at Dy. That isn't given as a value, since the 4f electrons are frozen as a round shell, which leaves out their own gradient.", "Among the atoms of Cl, Vzz lies along 2 different directions.", "By Löwdin's projections, Cl's p orbital along the axis of Vzz holds 1.83 electrons, and the two across it 1.89 each on average. These counts move charge from anions to cations, so they compare only between sites with like neighbours, and to about 0.03 electron. In our tests an imbalance of under 0.2 electron followed the gradient poorly.", "Where the asymmetry is near 1, Vzz's sign and axis say little.", "The remaining notes are on the crystal's structure and ground state.", "Its volume ends 6% smaller than in the measured structure from which it began. The calculation leaves out thermal and zero-point expansion."]}, "run_times": {"this_property": ["Our DFT code, r²SCAN+rVV10 single point with electric field gradients (74 atoms, 64 k-points): 32 s on 16 vCPUs (AMD EPYC).", "Our DFT code, r²SCAN+rVV10 single point (74 atoms, 64 k-points): 45 s on 16 vCPUs (AMD EPYC).", "Together these used 21 vCPU-minutes."]}}